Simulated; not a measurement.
{"formula": "NaI", "space_group": "Fm-3m", "property": "relaxed structure and ground state", "method": {"name": "HSEsol", "program": "dft", "in_general": "The crystal is relaxed with density functional theory in a plane-wave PAW code, using HSEsol, a hybrid of PBEsol with a quarter of exact exchange at short range, with spin. DFT starts from a learned potential's guess (PET-MAD or PET-OMat) where that lies near the starting structure, and from the starting structure too where the guess goes far. A few collinear magnetic orders are tried wherever a moment survives, and the relaxation keeps the starting symmetry unless such an order lowers it. All this is at 0 K, for perfectly ordered crystals, without zero-point energy, spin–orbit coupling, a Hubbard U or long-range dispersion forces. Here r²SCAN relaxes each crystal first and searches its magnetic orders. HSEsol then relaxes it again on a coarser k-mesh, and its energy is corrected to the usual mesh by the change that r²SCAN shows between the two. In HSE06, where we tested it, that leaves an error of about 2 meV per atom in an insulator, and up to 20 in a metal. Where both functionals give a crystal no moments and a gap of over 0.15 eV, and r²SCAN shows that the coarser mesh displaces its structure, that is corrected in the same way.", "caveats": ["Spin–orbit coupling, which is left out, may narrow this gap. In our tests on 207 iodides, pooled over methods from PBE and r²SCAN to hybrids and G₀W₀, it took 0.2 eV off the gap in the median, and up to 0.5.", "HSEsol keeps HSE06's screening length, which HSE06's authors chose partly by its agreement with 13 solids' measured band gaps, and this crystal may have been among them."]}, "values": {"volume_Å3_per_atom": 32.82, "density_g_per_cm3": 3.79, "formation_energy_eV_per_atom": -1.407, "band_gap_eV": 4.64, "least_direct_gap_eV": 4.64, "magnetic_order": "none"}, "structure": {"cell": {"a": 6.403}, "sites": [["Na", "4a", 0, 0, 0], ["I", "4b", 0.5, 0.5, 0.5]], "relaxed_in": "HSEsol", "starting_structure": "a measured one from the Crystallography Open Database", "before_relaxation": {"space_group": "Fm-3m", "cell": {"a": 6.473}, "sites": [["Na", "4a", 0, 0, 0], ["I", "4b", 0.5, 0.5, 0.5]]}}, "measured": ["Measured at an unlisted temperature: a = 6.473 Å (Wyckoff, Crystal Structures, volume 1, 1963; COD 9008681). The relaxed volume is 3.2% smaller."], "notes_on_the_results": {"notes": ["Relaxed NaI: space group Fm-3m, 2 atoms in the primitive cell, 32.82 Å³ per atom, 3.79 g/cm³", "Neighbours: Na has 6 I at 3.20 Å [NaI₆ octahedron]. I has 6 Na at 3.20 Å.", "Formation energy: −1.407 eV per atom, from bcc Na (space group Im-3m) and solid I₂ (space group Cmce).", "Magnetism: no moments.", "r²SCAN had relaxed the crystal to 33.71 Å³ per atom.", "Band gap (HSEsol): 4.64 eV, direct, at Γ. Spin–orbit coupling, which is left out, may narrow this gap. In our tests on 207 iodides, pooled over methods from PBE and r²SCAN to hybrids and G₀W₀, it took 0.2 eV off the gap in the median, and up to 0.5. On this structure r²SCAN's gap is 4.53 eV, and direct."]}, "run_times": {"this_calculation": ["r²SCAN single point, 4 runs (2 atoms): from 1 s (8×8×8 k-mesh) to 3 s (5×5×5 k-mesh, spin-polarised) on 4 vCPUs, summing to 8 s.", "r²SCAN relaxation (2 atoms, 5×5×5 k-mesh, 4 steps): 2 s on 4 vCPUs (Intel Xeon 6975P-C).", "HSEsol relaxation (2 atoms, 4×4×4 k-mesh, 4 steps): 22 s on 16 vCPUs (Intel Xeon).", "r²SCAN single point with band energies, 2 runs (2 atoms, 5×5×5 k-mesh): 1 s (bands at 2 k-points) and 2 s (bands at 47 k-points) on 4 vCPUs (Intel Xeon).", "HSEsol single point (2 atoms, 4×4×4 k-mesh): 2 s on 16 vCPUs (Intel Xeon).", "Together these used 7.3 vCPU-minutes."]}}